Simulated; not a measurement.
{"formula": "Y2Rh6SiB", "space_group": "Fm-3m", "property": "Bader charges", "method": {"name": "r²SCAN, with Bader's analysis of the density", "program": "our DFT code", "known_error": "In our tests on over 100 crystals, our DFT code's and VASP's mean charges of an element differed by 0.01 e in the median, and by about 0.3 e at most, in perchlorates, where our DFT code's match a calculation with all the electrons."}, "notes": ["A Bader charge is not an oxidation state: in a salt it's usually smaller, and in an alloy it also counts how the atoms share the space.", "Our own script averages the atoms' charges, and gives any maximum of the density on a bond between two like atoms of a non-metal or metalloid to those atoms.", "Electrons between the atoms, as in an electride, count as an atom's unless the density has a maximum there."], "values": {"mean_charges_e": {"Y": 1.81, "Rh": -0.81, "Si": 1.13, "B": 0.07}, "mean_basin_volumes_Å3": {"Y": 14.2, "Rh": 19.3, "Si": 8.5, "B": 6.0}}, "structure": {"cell": {"a": 8.599}, "sites": [["Y", "8c", 0.25, 0.25, 0.25], ["Rh", "24e", 0.2615, 0, 0], ["Si", "4a", 0, 0, 0], ["B", "4b", 0.5, 0.5, 0.5]], "relaxed_in": "r²SCAN", "starting_structure": "a calculated one from the Alexandria database"}, "ground_state": {"method": "r²SCAN", "program": "our DFT code", "energy_above_hull_meV_per_atom": 98, "magnetic_order": "none"}, "run_times": {"this_property": ["Our DFT code, r²SCAN single point with Bader charges (10 atoms, 8×8×8 k-mesh): 48 s on 4 vCPUs (Intel Xeon)."]}}